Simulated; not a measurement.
{"formula": "ThCuAsO", "space_group": "P4/nmm", "property": "band gap", "method": {"name": "HSE06, without phonons or spin–orbit coupling, but for the values that name the coupling", "program": "dft", "known_error": "In our tests HSE06 closed several narrow gaps, of up to 0.3 eV, and an optical one of 0.75 eV. A zero can also be false where the real crystal has a lower symmetry."}, "notes": ["The calculation keeps the crystal's symmetry, so it could miss a gap that needs orbitals or charges to order, or atoms to pair.", "The remaining notes are on the crystal's structure and ground state.", "r²SCAN puts Cu's and Ag's filled d levels too high, so such a compound's gap is typically 0.6 to 1.1 eV too narrow, and can close."], "structure": {"origin_choice": 2, "cell": {"a": 3.964, "c": 8.459}, "sites": [["Th", "2c", 0.25, 0.25, 0.3395], ["Cu", "2a", 0.75, 0.25, 0], ["As", "2c", 0.25, 0.25, 0.8241], ["O", "2b", 0.75, 0.25, 0.5]], "relaxed_in": "r²SCAN", "starting_structure": "a calculated one from the Open Quantum Materials Database"}, "values": {"band_gap_eV": 0.0, "band_gap_with_spin_orbit_eV": 0.0}, "ground_state": {"method": "r²SCAN", "program": "dft", "energy_above_hull_meV_per_atom": 0, "band_gap_eV": 0.0, "band_gap_with_spin_orbit_eV": 0.0, "magnetic_order": "none"}, "notes_on_the_results": {"notes": ["The valence and conduction bands overlap, by at least 0.19 eV.", "When HSE06 is made self-consistent with spin–orbit coupling, any gap is still under 0.05 eV."]}, "run_times": {"this_property": ["HSE06 single point with band energies (8 atoms, 128 k-points, bands at 3 k-points): 65 s on 16 vCPUs (AMD EPYC).", "HSE06 single point (8 atoms, 128 k-points): 32 s on 16 vCPUs (AMD EPYC).", "HSE06+SOC single point with band energies (8 atoms, 128 k-points, bands at 1 k-point): 5.4 min on 16 vCPUs (AMD EPYC).", "Together these used 1.9 vCPU-hours."]}}